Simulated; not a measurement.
{"formula": "BaRhCuSb2", "space_group": "P4/nmm", "property": "electric field gradients and quadrupole couplings", "method": {"name": "r²SCAN", "program": "dft", "known_error": "In our tests on 74 crystals, 83 quadrupole couplings of various elements lay typically 10% from the measured ones, and within 25% four times in five, though small ones can be far off."}, "notes": ["The gradients are for atoms at rest. Vzz is the tensor's principal value of largest size. A coupling is the size of eQVzz/h, for the isotope's tabulated quadrupole moment Q (Stone, IAEA, INDC(NDS)-0833, 2021). A site's number counts its element's sites in the structure's order.", "Spin–orbit coupling is left out, which can move the gradients at and beside Sb. In our tests it moved some heavy elements' by next to nothing, and Bi's in Bi₂Se₃ by over half."], "caution": "Some of these results are doubtful; see the notes after them.", "values": {"sites": {"Ba": {"Vzz_1e21_V_per_m2": -1.96, "asymmetry": 0.0, "isotope": "137Ba", "quadrupole_coupling_size_MHz": 11.2, "highest_NQR_line_MHz": 5.6}, "Rh": {"Vzz_1e21_V_per_m2": 0.44, "asymmetry": 0.0}, "Cu": {"Vzz_1e21_V_per_m2": 0.19, "asymmetry": 0.0, "Vzz_axis": "along c (towards a neighbouring Sb)", "isotope": "63Cu", "quadrupole_coupling_size_MHz": 1.01, "highest_NQR_line_MHz": 0.506}, "Sb1": {"Vzz_1e21_V_per_m2": -26.9, "asymmetry": 0.0, "isotope": "121Sb", "quadrupole_coupling_size_MHz": 354, "highest_NQR_line_MHz": 106}, "Sb2": {"Vzz_1e21_V_per_m2": 1.81, "asymmetry": 0.0, "isotope": "121Sb", "quadrupole_coupling_size_MHz": 23.8, "highest_NQR_line_MHz": 7.14}}}, "structure": {"origin_choice": 2, "cell": {"a": 4.721, "c": 10.569}, "sites": [["Ba", "2c", 0.25, 0.25, 0.247], ["Rh", "2a", 0.75, 0.25, 0], ["Cu", "2c", 0.25, 0.25, 0.6245], ["Sb", "2b", 0.75, 0.25, 0.5], ["Sb", "2c", 0.25, 0.25, 0.882]], "relaxed_in": "r²SCAN", "starting_structure": "a calculated one from the Open Quantum Materials Database"}, "ground_state": {"method": "r²SCAN", "program": "dft", "energy_above_hull_meV_per_atom": 93, "magnetic_order": "none"}, "notes_on_the_results": {"notes": ["By Löwdin's projections, Cu's d orbitals hold 9.76 electrons, and dxy + dx²−y² − (dxz + dyz)/2 − dz² is 0.00, with z along the axis of Vzz. These counts move charge from anions to cations, so they compare only between sites with like neighbours, and to about 0.03 electron. A positive imbalance makes Vzz more positive, but uneven p orbitals, which aren't counted, often outweigh it.", "At Ba, Rh, Sb1 and Sb2, a coarser mesh of k-points may change the gradient by up to a quarter, or by 0.04 × 10²¹ V/m² where it is small."]}, "run_times": {"this_property": ["r²SCAN single point with electric field gradients (10 atoms, 1,620 k-points): 33 s on 16 vCPUs (Intel Xeon).", "r²SCAN single point with electric field gradients (10 atoms, 768 k-points): 35 s on 4 vCPUs (Intel Xeon).", "r²SCAN single point (10 atoms, 384 k-points): 35 s on 4 vCPUs (Intel Xeon).", "Together these used 13 vCPU-minutes."]}}